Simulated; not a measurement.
{"formula": "NaCr2PaO8", "space_group": "I-4m2", "property": "magnetic ground state among collinear orders", "method": {"name": "r²SCAN", "program": "dft", "known_error": "On insulators without a U in our tests, it told rightly whether a magnet has a net moment or is an antiferromagnet in 124 of 135, missed measured ordered moments by 0.4 μB on average, and gave an order to 9 of 22 that really have none. Its competing phases and elements may have used any of our builds. Put on one zero, their energies agreed within 0.13 meV per atom in nine of ten, but about one magnetic run in fifty ended in another state."}, "notes": ["The moments are spins alone, and a site's is that within a sphere whose radius is about 0.4 of its atom's shortest bond.", "A label such as Cr1 counts that element's sites, in the structure's order.", "The values with spin–orbit coupling rest on a further run, with no atom moved and the spins started along c. All the others leave it out.", "Few compounds of Pa have been made, so a missing competing phase is likelier than usual."], "caution": "Some of these results are doubtful; see the notes after them.", "values": {"magnetic_order": "antiferromagnetic", "kind_of_order_is_decided_in_this_method": true, "net_moment_μB_per_formula_unit": 0.0, "site_moments_μB": {"Cr1": [1.39, -1.39]}, "with_spin_orbit": {"sizes_of_spin_moments_μB": {"Cr": {"from": 0.0, "to": 1.39}}}, "without_it_on_the_same_k_points": {"sizes_of_spin_moments_μB": {"Cr": {"from": 0.0, "to": 1.39}}}, "list_of_orders": [{"order": "the ground state's order (spins opposed in all of the Cr1–Cr1 pairs at 5.90 Å, none at 6.39 Å and none at 7.01 Å)", "energy_meV_per_magnetic_atom": -3.4}, {"order": "spins opposed in half of the Cr1–Cr1 pairs at 5.90 Å, all at 6.39 Å and half at 7.01 Å", "energy_meV_per_magnetic_atom": -1.2}, {"order": "spins opposed in half of the Cr1–Cr1 pairs at 5.90 Å, all at 6.39 Å and all at 7.01 Å", "energy_meV_per_magnetic_atom": -0.5}, {"order": "spins opposed in half of the Cr1–Cr1 pairs at 5.90 Å, none at 6.39 Å and all at 7.01 Å", "energy_meV_per_magnetic_atom": -0.3}, {"order": "parallel spins", "energy_meV_per_magnetic_atom": 0}]}, "structure": {"cell": {"a": 7.011, "c": 6.388}, "sites": [["Na", "2a", 0, 0, 0], ["Cr", "2b", 0, 0, 0.5], ["Cr", "2c", 0, 0.5, 0.25], ["Pa", "2d", 0, 0.5, 0.75], ["O", "8i", 0.2033, 0, 0.3394], ["O", "8i", 0.3192, 0, 0.9124]], "relaxed_in": "r²SCAN", "starting_structure": "a calculated one from the Alexandria database"}, "ground_state": {"method": "r²SCAN", "program": "dft", "energy_above_hull_meV_per_atom": 76}, "notes_on_the_results": {"notes": ["By their coarse meshes of k-points, the list's energies can be several meV off.", "Spins are opposed in all of the Cr1–Cr1 pairs at 5.90 Å and in none at 6.39 Å. The spins form alternating (100) layers, 3.5 Å apart.", "This is the lowest state found from six collinear starts. The list's distances and energies, per magnetic atom, are from rougher runs with fewer k-points, on the structure relaxed from parallel spins. With the full k-points, and relaxed only where that promised a gain, this state lies 3.4 meV per magnetic atom below parallel spins. Relaxing this order promised next to no gain, so its structure is the one to which the parallel start relaxed. The list leaves out the state without moments, which lies at +1059. The atoms that count as magnetic here are half of the Cr.", "Without a U, the gap in r²SCAN of a compound with moments on an open d shell can be several times too narrow."]}}